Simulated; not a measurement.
{"formula": "PbTiO3", "space_group": "P4mm", "property": "the gap in a hybrid made for molecules, with unscreened exchange at long range", "method": {"name": "a long-range corrected hybrid, starting from the crystal as relaxed in r²SCAN", "program": "dft", "settings": {"hybrid": "CAM-B3LYP"}, "run_in": "CAM-B3LYP", "as_run": ["The DFT code calculated the crystal as relaxed in r²SCAN, with no atom moved, in CAM-B3LYP, which has 19% exact exchange at short range and 65% at long range, with parameters fitted to molecules."], "in_general": "CAM-B3LYP (Yanai et al., 2004) and LC-ωPBE (Vydrov and Scuseria, 2006) lack a crystal's screening. Spin–orbit coupling and zero-point motion are left out. Allowing for those, in our tests CAM-B3LYP's gaps were 1 to 3 eV too wide in semiconductors and main-group oxides, and LC-ωPBE's 4 to 5, reaching 5 and 7 with partly filled d shells. CAM-B3LYP was within about 1 eV in alkali halides and alkaline-earth fluorides. The DFT code gives the levels and the moments. Our own scripts find the band edges, taking levels between the k-mesh's points from a like hybrid of shorter range.", "caveats": ["Spin–orbit coupling, which is left out, may narrow this gap. In our tests on 186 insulators with lead, pooled over methods from PBE and r²SCAN to hybrids and G₀W₀, it took 0.3 eV off the gap in the median, and up to 1.4."]}, "notes": ["The DFT code calculated the crystal as relaxed in r²SCAN, with no atom moved, in CAM-B3LYP, which has 19% exact exchange at short range and 65% at long range, with parameters fitted to molecules."], "structure": {"cell": {"a": 3.842, "c": 4.486}, "sites": [["Pb", "1a", 0, 0, 0], ["Ti", "1b", 0.5, 0.5, 0.4515], ["O", "1b", 0.5, 0.5, 0.8397], ["O", "2c", 0.5, 0, 0.3486]], "relaxed_in": "r²SCAN", "starting_structure": "a measured one from the Crystallography Open Database"}, "values": {"band_gap_by_CAM-B3LYP_in_eV": 6.01}, "notes_on_the_results": {"notes": ["Band gap (CAM-B3LYP): 6.01 eV, indirect, from X to Z. The least direct gap is 6.87 eV, at X. Spin–orbit coupling, which is left out, may narrow this gap. In our tests on 186 insulators with lead, pooled over methods from PBE and r²SCAN to hybrids and G₀W₀, it took 0.3 eV off the gap in the median, and up to 1.4. r²SCAN's own gap is 2.15 eV, and its least direct gap is 3.15 eV."]}, "run_times": {"this_calculation": ["CAM-B3LYP single point (5 atoms, 180 k-points): 13 s on 16 vCPUs (AMD EPYC).", "The DFT code, double-range-separated hybrid single point with band energies (5 atoms, 180 k-points, bands at 2 k-points): 15 s on 16 vCPUs (AMD EPYC).", "Together these used 7.5 vCPU-minutes."]}}